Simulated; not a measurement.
{"formula": "V2GeC", "space_group": "P6_3/mmc", "property": "relaxed structure and ground state", "method": {"name": "optB86b-vdW", "program": "VASP 6.6.1", "in_general": "The crystal is relaxed with density functional theory in VASP, a plane-wave PAW code, using optB86b-vdW, a nonlocal van der Waals functional, with spin. DFT starts from a learned potential's guess (PET-MAD or PET-OMat) where that lies near the starting structure, and from the starting structure too where the guess goes far. A few collinear magnetic orders are tried wherever a moment survives, and the relaxation keeps the starting symmetry unless such an order lowers it. All this is at 0 K, for perfectly ordered crystals, without zero-point energy, spin–orbit coupling or a Hubbard U. VASP gives the energies, forces and stresses, and our own optimiser moves the atoms and the cell, with the stress corrected for the finite cutoff."}, "structure": {"cell": {"a": 2.993, "c": 12.097}, "sites": [["V", "4f", "1/3", "2/3", 0.5884], ["Ge", "2c", "1/3", "2/3", 0.25], ["C", "2a", 0, 0, 0]], "relaxed_in": "optB86b-vdW", "starting_structure": "a calculated one from the Materials Project", "before_relaxation": {"space_group": "P6_3/mmc", "cell": {"a": 3.005, "c": 12.024}, "sites": [["V", "4f", "1/3", "2/3", 0.5892], ["Ge", "2c", "1/3", "2/3", 0.25], ["C", "2a", 0, 0, 0]]}}, "values": {"volume_Å3_per_atom": 11.73, "density_g_per_cm3": 6.6, "formation_energy_eV_per_atom": -0.55, "band_gap_eV": 0.0, "magnetic_order": "none"}, "notes_on_the_results": {"notes": ["Relaxed V₂GeC: space group P6_3/mmc, 8 atoms in the primitive cell, 11.73 Å³ per atom, 6.60 g/cm³", "Neighbours: V has 3 C at 2.03 Å, 3 Ge at 2.61 Å and 9 V (3 at 2.75 and 6 at 2.99 Å). Ge has 6 V at 2.61 Å and 6 Ge at 2.99 Å [distorted anticuboctahedron]. C has 6 V at 2.03 Å [CV₆ octahedron, angles 85 to 95°].", "Formation energy: −0.550 eV per atom, from bcc V (space group Im-3m), Ge (space group Fd-3m) and graphite (space group P6_3/mmc).", "Magnetism: no moments. No lower state came from starting with parallel or opposed spins.", "Band gap (optB86b-vdW): none, so it is a metal. The density of states at the Fermi level, averaged over about 0.1 eV, is 0.67 per eV per atom."]}, "run_times": {"this_calculation": ["VASP, optB86b-vdW single point, 10 runs (8 atoms): from 28 s (363 k-points, spin-polarised, light settings) to 1.8 min (676 k-points) on 16 vCPUs, summing to 9.3 min.", "VASP, optB86b-vdW single point, 2 runs (16 atoms, 162 k-points, spin-polarised, light settings): 2.9 to 4.1 min each on 32 vCPUs (AMD EPYC).", "The learned potential PET-OMat, finite-difference Hessian to precondition DFT's relaxation, 2 runs (8 atoms): 8 to 10 s each on 4 vCPUs (Intel Xeon).", "VASP, optB86b-vdW relaxation, 2 runs (8 atoms): 2.8 min (300 k-points, 4 steps) and 8.2 min (676 k-points, 3 steps) on 16 vCPUs (AMD EPYC).", "VASP, optB86b-vdW single point with band energies (8 atoms, 676 k-points, bands at 124 k-points): 2.8 min on 16 vCPUs (AMD EPYC).", "Together these used 9.9 vCPU-hours."]}}